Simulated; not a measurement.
{"formula": "Ba3Si3ON5Cl", "space_group": "Cc", "property": "spin–orbit splittings at the band edges", "method": {"name": "r²SCAN with spin–orbit coupling", "program": "dft", "known_error": "In our tests on 11 semiconductors with no atom heavier than tellurium, r²SCAN's split-off energies were typically 5% under the measured ones (in Carrier and Wei, arXiv:cond-mat/0403409), while its gaps are usually too narrow, and its spin splittings have had only one test against measurement (Sakano et al., arXiv:1205.3005)."}, "notes": ["The bands, and so the gap, were made self-consistent with spin–orbit coupling, with no atom moved.", "The remaining notes are on the crystal's structure and ground state.", "The gap in r²SCAN is typically 20 to 30% too narrow, by our tests."], "values": {"r²SCAN_gap_without_the_coupling_eV": 2.01, "r²SCAN_gap_with_the_coupling_eV": 2.01, "valence_top_at": "Γ", "conduction_bottom_at": "Γ", "valence_spin_splitting_meV": 0, "valence_spin_splitting_coefficient_α_eV_Å": "under 0.05", "conduction_spin_splitting_meV": 0, "conduction_spin_splitting_coefficient_α_eV_Å": "under 0.05"}, "structure": {"cell": {"a": 9.458, "b": 16.748, "c": 5.482, "beta": 91.95}, "sites": [["Ba", "4a", 0, 0.0762, 0], ["Ba", "4a", 0.0546, 0.4011, 0.4822], ["Ba", "4a", 0.3195, 0.1884, 0.4921], ["Si", "4a", 0.1515, 0.2661, -0.0006], ["Si", "4a", 0.2581, 0.4385, 0.9899], ["Si", "4a", 0.4637, 0.2976, 0.9837], ["O", "4a", 0.0691, 0.2238, 0.7417], ["N", "4a", 0.0645, 0.2256, 0.2394], ["N", "4a", 0.1244, 0.3667, 0.9763], ["N", "4a", 0.2407, 0.4983, 0.2425], ["N", "4a", 0.3227, 0.2342, 0.9975], ["N", "4a", 0.4266, 0.3968, 0.9982], ["Cl", "4a", 0.2787, 0.0333, 0.7395]], "relaxed_in": "r²SCAN", "starting_structure": "a calculated one from the Alexandria database"}, "ground_state": {"method": "r²SCAN", "program": "dft", "energy_above_hull_meV_per_atom": 35, "magnetic_order": "none"}, "notes_on_the_results": {"notes": ["Without the coupling, neither edge is a threefold level that lies clear of the other bands, so no split-off energy is given.", "Spins at the valence edge: the band's two branches lie within 1 meV of each other. Near Γ they have no splitting that is linear in k, or one with a coefficient under 0.05 eV Å. The fit gives about 0.013, which is too small to be resolved here.", "Spins at the conduction edge: the band's two branches lie within 1 meV of each other. Near Γ they have no splitting that is linear in k, or one with a coefficient under 0.05 eV Å. The fit gives about 0.005, which is too small to be resolved here."]}, "run_times": {"this_property": ["r²SCAN+SOC single point with band energies (26 atoms, 24 k-points, with a search for the band edges over many further k-points): 1.9 min on 16 vCPUs (Intel Xeon)."]}}